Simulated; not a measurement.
{"formula": "ScPt2", "space_group": "Pnma", "property": "electric field gradients and quadrupole couplings", "method": {"name": "r²SCAN", "program": "dft", "known_error": "These runs use's own PAW data, which differ from the ground state's."}, "notes": ["The gradients are for atoms at rest. Vzz is the tensor's principal value of largest size. A coupling is the size of eQVzz/h, for the isotope's tabulated quadrupole moment Q (Stone, IAEA, INDC(NDS)-0833, 2021). A site's number counts its element's sites in the structure's order.", "Spin–orbit coupling is left out, which can move the gradients at and beside Pt. In our tests it moved some heavy elements' by next to nothing, and Bi's in Bi₂Se₃ by over half."], "caution": "Some of these results are doubtful; see the notes after them.", "values": {"sites": {"Sc": {"Vzz_1e21_V_per_m2": 1.64, "asymmetry": 0.91, "isotope": "45Sc", "quadrupole_coupling_size_MHz": 8.72, "highest_NQR_line_MHz": 1.7}, "Pt1": {"Vzz_1e21_V_per_m2": -14.6, "asymmetry": 0.22, "Vzz_axis": "at 80° to its shortest bond (to Sc)"}, "Pt2": {"Vzz_1e21_V_per_m2": 16.6, "asymmetry": 0.16, "Vzz_axis": "at 12° to its shortest bond (to Sc)"}}}, "structure": {"cell": {"a": 5.598, "b": 4.077, "c": 8.624}, "sites": [["Sc", "4c", 0.1532, 0.25, 0.104], ["Pt", "4c", 0.1058, 0.25, 0.7633], ["Pt", "4c", 0.1395, 0.25, 0.425]], "relaxed_in": "r²SCAN", "starting_structure": "a calculated one from the Alexandria database"}, "ground_state": {"method": "r²SCAN", "program": "dft", "energy_above_hull_meV_per_atom": 35, "magnetic_order": "none"}, "notes_on_the_results": {"notes": ["By Löwdin's projections in the DFT code, Pt1's d orbitals hold 9.03 electrons, and dxy + dx²−y² − (dxz + dyz)/2 − dz² is +0.02, with z along the axis of Vzz; Pt2's d orbitals hold 9.04 electrons, and dxy + dx²−y² − (dxz + dyz)/2 − dz² is 0.00, with z along the axis of Vzz. These counts move charge from anions to cations, so they compare only between sites with like neighbours, and to about 0.03 electron. A positive imbalance makes Vzz more positive, but uneven p orbitals, which aren't counted, often outweigh it.", "The gradient at Pt1 and Pt2 is what is left of large parts that cancel.", "At Sc, a coarser mesh of k-points may change the gradient by up to a quarter, or by 0.04 × 10²¹ V/m² where it is small.", "We haven't compared a gradient at Pt1 and Pt2 with measurement, so the known error doesn't cover it.", "Where the asymmetry is near 1, Vzz's sign and axis say little.", "The remaining notes are on the crystal's structure and ground state.", "The crystal lies 35 meV per atom above another structure of this formula, one from Alexandria in space group I4_1/amd."]}, "run_times": {"this_property": ["r²SCAN single point with electric field gradients (12 atoms, 880 k-points): 63 s on 4 vCPUs (Intel Xeon).", "r²SCAN single point with electric field gradients on a coarser k-mesh as a check (12 atoms, 432 k-points): 49 s on 4 vCPUs (Intel Xeon).", "r²SCAN single point (12 atoms, 432 k-points): 26 s on 4 vCPUs (AMD EPYC).", "Together these used 9.2 vCPU-minutes."]}}